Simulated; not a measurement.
{"formula": "CuNpF6", "space_group": "P-1", "property": "relaxed structure and formation energy", "method": {"name": "r²SCAN", "program": "dft", "known_error": "On compounds of Pa to Cm in our tests, with or without rVV10, it missed over 50 measured formation enthalpies by 0.07 to 0.08 eV per atom and 147 volumes by 2.2% on average."}, "notes": ["The values with spin–orbit coupling rest on a further run, with no atom moved and the spins started along c. All the others leave it out. With Pa to Cm we haven't tested the coupling's effect on the formation energy against measurement, and it can differ much between functionals and between programs.", "The hull is built from a list of measured and predicted phases of these elements, in the same method. Most of those were relaxed by a learned potential and then loosely by DFT, which in a few left the potential's cell as it was.", "In our tests the cohesive energies of 22 transition metals missed by 0.4 eV per atom on average, and a compound carries its elements' errors in proportion.", "In our tests the cohesive energies of Th to Cm missed by up to 1 eV per atom.", "A label such as F1 counts that element's sites, in the structure's order.", "The formation energy is relative to fcc Cu, α-Np and F₂ molecules.", "A partly filled 5f shell has several states in r²SCAN, and a calculation can end in one that is up to 0.1 eV per atom above the lowest, with another gap and another ranking of the magnetic orders. An order of the 5f electrons can distort a crystal far more here than it really does: in our tests it strained a cubic one by 3.5%.", "The moments on neptunium are the spins alone, without the orbital moment, which opposes the spin and is usually as large or larger. The real moments on neptunium, and their order, may be quite different, or they may vanish.", "Neptunium has no stable isotope, so this crystal is radioactive.", "With spin–orbit coupling a gap in r²SCAN is usually too narrow, so it needn't be nearer the real one than the gap without.", "r²SCAN can choose the wrong magnetic order, or give one to a crystal that really has none."], "structure": {"cell": {"a": 5.15, "b": 5.224, "c": 5.659, "alpha": 89.79, "beta": 64.18, "gamma": 63}, "sites": [["Cu", "1a", 0, 0, 0], ["Np", "1g", 0, 0.5, 0.5], ["F", "2i", 0.1287, 0.0995, 0.2421], ["F", "2i", 0.1463, 0.2304, 0.7677], ["F", "2i", 0.4995, 0.3999, 0.2561]], "relaxed_in": "r²SCAN", "before_relaxation": {"source": "a calculated one from the Open Quantum Materials Database", "left_out_as_compressed": true, "compared_with": "the relaxed cell, which is over 3% larger"}}, "values": {"formation_energy_eV_per_atom": -3.137, "energy_above_hull_meV_per_atom": 50, "cohesive_energy_eV_per_atom": 4.83, "band_gap_eV": 0.75, "gap_is_direct": false, "least_direct_gap_eV": 0.84, "density_g_per_cm3": 5.81, "volume_Å3_per_atom": 14.81, "magnetic_order": "ferrimagnetic", "kind_of_order_is_decided_in_this_method": true, "net_moment_μB_per_formula_unit": 2.0, "formation_energy_with_spin_orbit_eV_per_atom": -3.137, "band_gap_with_spin_orbit_eV": 0.63, "dimensions_of_bonding": 3, "is_polar": false, "nearest_neighbours_Å": {"Cu–F": 1.92, "Np–F": 2.12}, "neighbours": {"Cu": "6 F (4 at 1.92 and 2 at 2.23 Å) [CuF₆ octahedron, uneven bonds, angles 86 to 94°]", "Np": "6 F (2 at 2.12 and 4 at 2.21 Å) [NpF₆ octahedron]", "F1": "1 Cu at 1.92 Å and 1 Np at 2.21 Å", "F2": "1 Cu at 1.92 Å and 1 Np at 2.21 Å", "F3": "1 Np at 2.12 Å and 1 Cu at 2.23 Å"}, "shortest_distances_of_other_pairs_Å": {"Cu–Np": 3.84}, "lowest_mixture_of_other_formulas": [{"formula": "NpF4", "space_group": "C2/c", "share_of_atoms": 0.625, "formation_energy_eV_per_atom": -4.0, "structure_is_from": "OQMD"}, {"formula": "CuF2", "space_group": "P2_1/c", "share_of_atoms": 0.375, "formation_energy_eV_per_atom": -1.833, "structure_is_from": "the Materials Project"}], "energy_above_that_mixture_meV_per_atom": 50}, "notes_on_the_results": {"notes": ["DFT reaches this structure both by itself and after a learned potential has taken the relaxation's first steps. No distortion of lower symmetry was looked for, except any that an order of spins or orbitals brings, so the crystal may be unstable against one.", "The crystal's relaxation began in space group R-3 with 8 atoms in the primitive cell, and didn't keep that symmetry.", "Through its 6 F, Cu shares corners with 6 Np. Through its 6 F, Np shares corners with 6 Cu.", "No other structure of this formula was found to lie lower.", "The starting structure's symmetry leaves electrons in a partly filled degenerate level, so strains that split it were tried too, and led to this state.", "The band gap is indirect, from the zone-boundary point k = (0.5, 0, 0.5) to the zone-boundary point k = (0.5, 0, 0). Both edges of the gap belong to the majority spin. The least direct gap within one spin lies at a point near k = (0.33, 0.01, 0.09). r²SCAN puts the filled 5f levels of neptunium too high and the empty ones too low, so the real gap may be much wider than r²SCAN's, as it was by 1.5 to 2 eV in our tests of three dioxides. Here k is in the reciprocal axes of the conventional cell."]}, "run_times": {"relaxation_and_ground_state": ["The learned potential PET-OMat, first guess at the structure, which DFT may not use (8 atoms): 9 s on 4 vCPUs (Intel Xeon).", "r²SCAN single point, 18 runs: from 14 s (8 atoms, 196 k-points, light settings) to 59 s (8 atoms, 100 k-points, spin-polarised, light settings) on 4 vCPUs, summing to 9.5 min.", "r²SCAN single point, 20 runs (spin-polarised): from 8 s (16 atoms, 60 k-points, light settings) to 7.7 min (32 atoms, 128 k-points) on 16 vCPUs, summing to 39 min.", "r²SCAN relaxation, 10 runs (spin-polarised): from 29 s (8 atoms, 7×7×7 k-mesh, 2 steps) to 36 min (32 atoms, 48 k-points, 20 steps) on 16 vCPUs, summing to 1.9 h.", "r²SCAN single point with band energies, 2 runs (8 atoms, 294 k-points, spin-polarised): 55 s (bands at 517 k-points) and 77 s (bands at 29 k-points) on 16 vCPUs.", "r²SCAN single point with band energies (8 atoms, 100 k-points, bands at 19 k-points, spin-polarised): 42 s on 4 vCPUs (AMD EPYC).", "r²SCAN+SOC single point with band energies, 2 runs (8 atoms, 100 k-points): 96 s (bands at 19 k-points) and 1.7 min (with a search for the band edges over many further k-points) on 16 vCPUs.", "Together these used 43 vCPU-hours."]}}